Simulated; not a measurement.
{"formula": "C17H14BFN2O2", "space_group": "P2_1", "property": "relaxed structure and formation energy", "method": {"name": "r²SCAN+rVV10", "program": "dft", "known_error": "On molecular and organic crystals with hydrogen in our tests, none with a Hubbard U, it put 14 formation energies 0.1 eV per atom below their measured enthalpies, and made volumes 5% too small, on average. Its competing phases and elements may have used any of our builds. Put on one zero, their energies agreed within 0.13 meV per atom in nine of ten, but about one magnetic run in fifty ended in another state."}, "notes": ["The hull is built from a list of measured and predicted phases of these elements, in the same method. Most of those were relaxed by a learned potential and then loosely by DFT, which in a few left the potential's cell as it was.", "The formation energy leaves out zero-point energy, which matters with so much hydrogen, and in our tests those of compounds rich in N–H bonds lay 0.06 to 0.19 eV per atom below their measured enthalpies.", "The cohesive energy is relative to free atoms, and not to free molecules.", "An organic compound can lie far above the hull and still keep, since its bonds change only over high barriers.", "The groups are judged by their atoms' distances, and leave out bonds to metals.", "A label such as C1 counts that element's sites, in the structure's order.", "The formation energy is relative to graphite, H₂ molecules, α-rhombohedral B, O₂ molecules, N₂ molecules and F₂ molecules.", "Our list of phases has no other structure of this formula, so none was compared.", "In a crystal of molecules, the gap in r²SCAN+rVV10 was typically 35 to 45% narrower than by G₀W₀ in our tests."], "values": {"formation_energy_eV_per_atom": -0.251, "energy_above_hull_meV_per_atom": 223, "cohesive_energy_eV_per_atom": 5.28, "band_gap_eV": 2.07, "gap_is_direct": false, "least_direct_gap_eV": 2.15, "density_g_per_cm3": 1.46, "volume_Å3_per_atom": 9.49, "magnetic_order": "none", "covalent_groups_of_non_metals_per_formula_unit": {"C17H14BFN2O2": 1}, "dimensions_of_bonding": 0, "is_polar": true, "nearest_neighbours_Å": {"H–N": 1.01, "C–H": 1.08, "C–O": 1.31, "C–N": 1.35, "C–C": 1.39, "B–F": 1.41}, "neighbours": {"C1, C2, C3, C5, C6, C7, C10, C13, C14 and C16": "1 H at 1.08 to 1.09 Å and 2 C at 1.39 to 1.40 Å (C–C–C 107 to 122°)", "C4 and C12": "1 H at 1.08 Å, 1 N at 1.35 Å and 1 C at 1.39 Å (N–C–C 108°)", "C8": "2 C at 1.40 Å (118° apart) and 1 B at 1.60 Å", "C9 and C17": "1 N at 1.37 Å and 2 C at 1.39 to 1.43 Å", "C11 and C15": "1 O at 1.31 Å and 2 C at 1.39 to 1.43 Å", "H1, H2, H3, H4, H5, H7, H8, H9, H10, H11, H12 and H14": "1 C at 1.08 to 1.09 Å", "H6": "1 N at 1.01 Å", "H13": "1 N at 1.02 Å, facing 1 F at 1.85 Å (N–H···F 159°)", "B": "1 F at 1.41 Å, 2 O at 1.49 Å and 1 C at 1.60 Å", "O1 and O2": "1 C at 1.31 Å and 1 B at 1.49 Å (C–O–B 122°)", "N1 and N2": "1 H at 1.01 to 1.02 Å and 2 C at 1.35 to 1.37 Å (C–N–C 110°)", "F": "1 B at 1.41 Å"}, "lowest_mixture_of_other_formulas": [{"formula": "C", "share_of_atoms": 0.419}, {"formula": "CH4", "space_group": "I-43m", "share_of_atoms": 0.203, "formation_energy_eV_per_atom": -0.258, "structure_is_from": "the Materials Project"}, {"formula": "NH4F·NH3", "space_group": "Pca2_1", "share_of_atoms": 0.166, "formation_energy_eV_per_atom": -0.725, "structure_is_from": "the Materials Project"}, {"formula": "NH4B3O5", "space_group": "C2/c", "share_of_atoms": 0.081, "formation_energy_eV_per_atom": -1.793, "structure_is_from": "the Materials Project"}, {"formula": "(NH4)2B4O5(OH)4·2H2O", "space_group": "P2_1", "share_of_atoms": 0.069, "formation_energy_eV_per_atom": -1.398}, {"formula": "NH4F", "space_group": "P-43m", "share_of_atoms": 0.062, "formation_energy_eV_per_atom": -0.962, "structure_is_from": "our own calculations"}], "energy_above_that_mixture_meV_per_atom": 223}, "structure": {"cell": {"a": 11.593, "b": 5.583, "c": 12.158, "beta": 116.86}, "sites": [["C", "2a", -0.0013, 0, 0.3461], ["C", "2a", 0.0386, 0.7879, 0.413], ["C", "2a", 0.0886, 0.1452, 0.3318], ["C", "2a", 0.0942, 0.996, 0.0509], ["C", "2a", 0.1303, 0.9647, 0.9571], ["C", "2a", 0.1687, 0.7232, 0.4655], ["C", "2a", 0.2113, 0.7631, 0.9874], ["C", "2a", 0.2195, 0.0822, 0.382], ["C", "2a", 0.2218, 0.6741, 0.0989], ["C", "2a", 0.2579, 0.8683, 0.4497], ["C", "2a", 0.2883, 0.4745, 0.1746], ["C", "2a", 0.3321, 0.1878, 0.7255], ["C", "2a", 0.3416, 0.2837, 0.8349], ["C", "2a", 0.3828, 0.344, 0.1606], ["C", "2a", 0.4342, 0.1418, 0.2335], ["C", "2a", 0.4299, 0.4745, 0.8677], ["C", "2a", 0.4729, 0.4889, 0.7777], ["H", "2a", 0.0307, 0.1736, 0.5753], ["H", "2a", 0.0366, 0.1324, 0.0653], ["H", "2a", 0.0563, 0.309, 0.2786], ["H", "2a", 0.1025, 0.5514, 0.6946], ["H", "2a", 0.0999, 0.0767, 0.8764], ["H", "2a", 0.1461, 0.8047, 0.2157], ["H", "2a", 0.2, 0.5567, 0.5166], ["H", "2a", 0.2553, 0.6866, 0.934], ["H", "2a", 0.2746, 0.0416, 0.6694], ["H", "2a", 0.2906, 0.2203, 0.8847], ["H", "2a", 0.358, 0.8108, 0.4872], ["H", "2a", 0.4156, 0.398, 0.0943], ["H", "2a", 0.4217, 0.291, 0.6142], ["H", "2a", 0.463, 0.5872, 0.9485], ["B", "2a", 0.321, 0.2373, 0.3563], ["O", "2a", 0.252, 0.4204, 0.2592], ["O", "2a", 0.3982, 0.0762, 0.3166], ["N", "2a", 0.148, 0.8183, 0.1335], ["N", "2a", 0.4121, 0.3114, 0.693], ["F", "2a", 0.4114, 0.3603, 0.4615]], "relaxed_in": "r²SCAN+rVV10", "before_relaxation": {"source": "a measured one from the Crystallography Open Database", "space_group": "P2_1", "cell": {"a": 11.738, "b": 5.679, "c": 12.335, "beta": 116.4}, "sites": [["C", "2a", 0.0029, 0, 0.3469], ["C", "2a", 0.0417, 0.7954, 0.4136], ["C", "2a", 0.0903, 0.1439, 0.3308], ["C", "2a", 0.096, 0.9837, 0.0503], ["C", "2a", 0.1336, 0.9504, 0.9594], ["C", "2a", 0.1701, 0.7307, 0.4656], ["C", "2a", 0.2134, 0.753, 0.9907], ["C", "2a", 0.2204, 0.0843, 0.3808], ["C", "2a", 0.223, 0.668, 0.101], ["C", "2a", 0.2578, 0.8735, 0.4483], ["C", "2a", 0.2887, 0.4716, 0.1757], ["C", "2a", 0.3343, 0.1959, 0.7247], ["C", "2a", 0.3449, 0.2867, 0.8333], ["C", "2a", 0.382, 0.3404, 0.1623], ["C", "2a", 0.433, 0.1443, 0.2333], ["C", "2a", 0.4328, 0.4728, 0.8666], ["C", "2a", 0.4752, 0.4914, 0.778], ["H", "2a", 0.0186, 0.1986, 0.5759], ["H", "2a", 0.0426, 0.1064, 0.0537], ["H", "2a", 0.0617, 0.285, 0.2852], ["H", "2a", 0.0843, 0.5433, 0.6884], ["H", "2a", 0.1096, 0.0443, 0.8888], ["H", "2a", 0.1368, 0.7923, 0.1982], ["H", "2a", 0.1976, 0.5909, 0.5124], ["H", "2a", 0.2536, 0.6887, 0.9455], ["H", "2a", 0.2807, 0.0699, 0.6802], ["H", "2a", 0.3007, 0.2329, 0.877], ["H", "2a", 0.3446, 0.8275, 0.4827], ["H", "2a", 0.4105, 0.3861, 0.1044], ["H", "2a", 0.4255, 0.2925, 0.6287], ["H", "2a", 0.4585, 0.5685, 0.9367], ["B", "2a", 0.3208, 0.2389, 0.3556], ["O", "2a", 0.253, 0.4177, 0.26], ["O", "2a", 0.3984, 0.0795, 0.3169], ["N", "2a", 0.1486, 0.8107, 0.1331], ["N", "2a", 0.4142, 0.319, 0.6935], ["F", "2a", 0.4087, 0.3584, 0.4595]]}}, "measured": ["Measured at 93 K: a = 11.738 Å, b = 5.679 Å, c = 12.335 Å and β = 116.40° (Maeda et al., Organic & Biomolecular Chemistry, 2021; COD 7158218). The relaxed volume is 4.7% smaller. In the measured cell, the relaxed fractional coordinates put every atom but H within 0.09 Å of its measured place, and every H within 0.24 Å. A measured place of H is often rough, above all where it was found with X-rays, which hardly see H and put it too near the atom that it is bonded to."], "notes_on_the_results": {"notes": ["DFT reaches this structure both by itself and after a learned potential has taken the relaxation's first steps. No distortion of lower symmetry was looked for, except any that an order of spins or orbitals brings, so the crystal may be unstable against one.", "The strongest bonds, judged by their lengths, form separate C₁₇H₁₄BO₂N₂F groups, and the shortest contact between those is H–F at 1.85 Å. Between atoms other than H it is N–F at 2.82 Å.", "The NH₄F in the mixture lies 11 meV per atom below a measured form, which is in space group P6_3mc (COD 2107259).", "No moments survive from a start with parallel spins.", "The band gap is indirect, from the zone-boundary point k = (0.5, 0, 0) to a point near k = (0.02, 0.46, −0.07). The least direct gap lies at the zone-boundary point k = (0, 0, 0.5). Here k is in the reciprocal axes of the conventional cell."]}, "run_times": {"relaxation_and_ground_state": ["The learned potential PET-MAD, first guess at the structure, which DFT may not use (74 atoms): 73 s on 4 vCPUs (AMD EPYC).", "r²SCAN+rVV10 single point, 2 runs (74 atoms, 12 k-points, spin-polarised): 14 to 36 s each on 16 vCPUs.", "r²SCAN+rVV10 relaxation, 3 runs (74 atoms): from 47 s (12 k-points, 11 steps) to 76 s (12 k-points, 14 steps) on 16 vCPUs (Intel Xeon), summing to 2.9 min.", "r²SCAN+rVV10 single point with band energies, 3 runs (74 atoms, 16 k-points): from 24 s (bands at 8 k-points) to 82 s (bands at 47 k-points) on 16 vCPUs (Intel Xeon), summing to 2.3 min.", "Together these used 1.7 vCPU-hours."]}}